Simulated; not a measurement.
{"formula": "Zr2AlB2", "space_group": "Cmmm", "property": "electric field gradients and quadrupole couplings", "method": {"name": "r²SCAN", "program": "dft", "known_error": "In our tests on 74 crystals, 83 quadrupole couplings of various elements lay typically 10% from the measured ones, and within 25% four times in five, though small ones can be far off."}, "notes": ["The gradients are for atoms at rest. Vzz is the tensor's principal value of largest size. A coupling is the size of eQVzz/h, for the isotope's tabulated quadrupole moment Q (Stone, IAEA, INDC(NDS)-0833, 2021)."], "caution": "Some of these results are doubtful; see the notes after them.", "values": {"sites": {"Zr": {"Vzz_1e21_V_per_m2": -2.86, "asymmetry": 0.18, "isotope": "91Zr", "quadrupole_coupling_size_MHz": 12.2, "highest_NQR_line_MHz": 3.63}, "Al": {"Vzz_1e21_V_per_m2": -0.49, "asymmetry": 0.6, "Vzz_axis": "along c", "isotope": "27Al", "quadrupole_coupling_size_MHz": 1.74, "highest_NQR_line_MHz": 0.492}, "B": {"Vzz_1e21_V_per_m2": 0.51, "asymmetry": 0.08, "isotope": "11B", "quadrupole_coupling_size_MHz": 0.504, "highest_NQR_line_MHz": 0.252}}}, "structure": {"cell": {"a": 3.187, "b": 11.961, "c": 3.593}, "sites": [["Zr", "4i", 0, 0.1399, 0], ["Al", "2c", 0.5, 0, 0.5], ["B", "4j", 0, 0.2861, 0.5]], "relaxed_in": "r²SCAN", "starting_structure": "a calculated one from the Open Quantum Materials Database"}, "ground_state": {"method": "r²SCAN", "program": "dft", "energy_above_hull_meV_per_atom": 80, "magnetic_order": "none"}, "notes_on_the_results": {"notes": ["By Löwdin's projections, Al's p orbital along the axis of Vzz holds 0.82 electrons, and the two across it 0.73 each on average. These counts move charge from anions to cations, so they compare only between sites with like neighbours, and to about 0.03 electron. In our tests an imbalance of under 0.2 electron followed the gradient poorly.", "At Zr and B, a coarser mesh of k-points may change the gradient by up to a quarter, or by 0.04 × 10²¹ V/m² where it is small."]}, "run_times": {"this_property": ["r²SCAN single point with electric field gradients (5 atoms, 5,832 k-points): 9 s on 16 vCPUs (Intel Xeon).", "r²SCAN single point with electric field gradients (5 atoms, 2,646 k-points): 29 s on 4 vCPUs (Intel Xeon).", "r²SCAN single point (5 atoms, 1,512 k-points): 24 s on 4 vCPUs (Intel Xeon).", "Together these used 5.9 vCPU-minutes."]}}